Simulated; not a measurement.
{"formula": "CaCd2NpO6", "space_group": "R3", "property": "magnetic ground state among collinear orders", "method": {"name": "r²SCAN+U (U = 1 eV on Np)", "program": "dft", "known_error": "Our tests don't give its error for the magnetic order of a compound of Np or Pu, and it can choose the wrong order, or give one to a crystal that really has none."}, "notes": ["The moments are spins alone, and a site's is that within a sphere whose radius is about 0.4 of its atom's shortest bond.", "A label such as O1 counts that element's sites, in the structure's order.", "The values with spin–orbit coupling rest on a further run, with no atom moved and the spins started along c. All the others leave it out. A small change in an actinide's spin doesn't show that the coupling matters little.", "The moments on neptunium are the spins alone, without the orbital moment, which opposes the spin and is usually as large or larger. The real moments on neptunium, and their order, may be quite different, or they may vanish.", "With spin–orbit coupling a gap in r²SCAN+U is usually too narrow, so it needn't be nearer the real one than the gap without."], "caution": "Some of these results are doubtful; see the notes after them.", "values": {"magnetic_order": "ferromagnetic", "kind_of_order_is_decided_in_this_method": false, "net_moment_μB_per_formula_unit": 1.0, "magnetisation_T": 0.082, "site_moments_μB": {"Np": 1.08, "O1": -0.05, "O2": -0.05}, "with_spin_orbit": {"sizes_of_spin_moments_μB": {"Np": 1.0}, "net_spin_moment_μB_per_formula_unit": 0.95}, "without_it_on_the_same_k_points": {"sizes_of_spin_moments_μB": {"Np": 1.08}, "net_spin_moment_μB_per_formula_unit": 1.0}, "list_of_orders": [{"order": "spins opposed in none of the Np–Np pairs at 5.70 Å and all at 6.01 Å", "energy_meV_per_magnetic_atom": 0.0}, {"order": "parallel spins", "energy_meV_per_magnetic_atom": 0}, {"order": "spins opposed in 2/3 of the Np–Np pairs at 5.70 Å and 1/3 at 6.01 Å", "energy_meV_per_magnetic_atom": 0.2}, {"order": "spins opposed in 2/3 of the Np–Np pairs at 5.70 Å and 2/3 at 6.01 Å", "energy_meV_per_magnetic_atom": 0.4}]}, "structure": {"cell": {"a": 5.696, "c": 15.1}, "sites": [["Ca", "3a", 0, 0, 0], ["Cd", "3a", 0, 0, 0.2145], ["Cd", "3a", 0, 0, 0.7217], ["Np", "3a", 0, 0, 0.5072], ["O", "9b", 0.0137, 0.7233, 0.5932], ["O", "9b", 0.0397, 0.339, 0.1016]], "relaxed_in": "r²SCAN+U (U = 1 eV on Np)", "starting_structure": "a calculated one from the Alexandria database"}, "ground_state": {"method": "r²SCAN+U", "program": "dft", "energy_above_hull_meV_per_atom": 34}, "notes_on_the_results": {"notes": ["By their coarse meshes of k-points, the list's energies can be several meV off.", "The lowest orders that were compared lie within 1 meV per magnetic atom of each other, so in this method the crystal would order only below about 10 K, if at all, unless other pairs of spins couple more strongly.", "The magnetic order is undecided, since the lowest states are too close to rank with confidence. One of them has opposed spins and no net moment, and the values are for another.", "This is the lowest state found from five collinear starts. The list's distances and energies, per Np, are from rougher runs with fewer k-points, on the structure relaxed from parallel spins. With the full k-points, and relaxed only where that promised a gain, the best other state lies within 0.1 meV per Np of it. In the rougher runs, an opposed order at +0.4 meV per Np has a gap in r²SCAN+U that is 0.06 eV wider than parallel spins'. The list leaves out the state without moments, which lies at +914.", "The electrons with a U may settle in several states, and this is the lowest that a search found in this cell."]}}